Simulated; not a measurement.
{"formula": "C12H15N3O7S", "space_group": "P2_1", "property": "orbital make-up of the electronic states", "method": {"name": "r²SCAN+rVV10, with Löwdin's projections of the states", "program": "our DFT code", "known_error": "In our tests on 61 crystals, our DFT code and VASP agreed within 0.05 eV on a centre and 1 point on a share nine times in ten, but another choice of orbitals often changes a share by 10 to 60% of itself, and typically moves a centre by 0.1 eV, or by 0.3 for an early metal's d and 0.7 for a metal's p."}, "notes": ["Our DFT code projects the states on free atoms' orbitals, made orthogonal by Löwdin's method, and our own script averages over energy, so counts and shares are approximate.", "A shell's centre is the mean energy of the middle 80% of its filled states, over all its element's atoms, and its marks are the means around their 10% and 90% points. Its count includes its share of the bonds, so a formally empty shell has one too.", "Energies are from the valence-band top, and states are counted down to −12 eV. A shell may have gaps between its marks, so its centre is a mean and needn't be a level. Weight in a distant band can pull a mark far out, and the centre too.", "The shares of the highest filled and the lowest empty state are means over any states that are degenerate with them. Those within 0.3 eV can differ, since a flatter band nearby can outweigh that state.", "The rest of the states lies in shells that aren't named, such as most elements' outer s, or in no orbital, as between the atoms.", "The remaining notes are on the crystal's structure and ground state.", "In a crystal of molecules, the gap in r²SCAN+rVV10 was typically 35 to 45% narrower than by G₀W₀ in our tests."], "caution": "Some of these results are doubtful; see the notes after them.", "values": {"filled_shells": {"C 2p": {"electrons_per_atom": 2.6, "centre_eV": -5.51, "lower_mark_eV": -9.8, "upper_mark_eV": -1.5}, "H 1s": {"electrons_per_atom": 0.5, "centre_eV": -7.26, "lower_mark_eV": -10.4, "upper_mark_eV": -4.3}, "O 2p": {"electrons_per_atom": 4.7, "centre_eV": -4.57, "lower_mark_eV": -8.6, "upper_mark_eV": -2.1}, "N 2p": {"electrons_per_atom": 3.8, "centre_eV": -6.13, "lower_mark_eV": -10.2, "upper_mark_eV": -1.3}, "S 3p": {"electrons_per_atom": 1.4, "centre_eV": -7.54, "lower_mark_eV": -10.4, "upper_mark_eV": -5.2}}, "shares_within_0.3_eV_of_the_valence_band_top_percent": {"C 2p": 63, "N 2p": 34, "O 2p": 1, "the rest": 1}, "shares_within_0.3_eV_of_the_conduction_band_bottom_percent": {"C 2p": 76, "O 2p": 18, "N 2p": 1, "the rest": 4}, "shares_of_the_highest_filled_state_percent": {"C 2p": 61, "N 2p": 37, "O 2p": 1, "the rest": 1}, "shares_of_the_lowest_empty_state_percent": {"C 2p": 78, "O 2p": 18, "the rest": 4}}, "structure": {"cell": {"a": 6.458, "b": 12.804, "c": 8.466, "beta": 104.4}, "sites": [["C", "2a", 0.0976, 0, 0.502], ["C", "2a", 0.0974, 0.9075, 0.417], ["C", "2a", 0.1424, 0.0029, 0.6704], ["C", "2a", 0.1482, 0.8155, 0.5061], ["C", "2a", 0.1913, 0.9098, 0.7572], ["C", "2a", 0.2696, 0.2906, 0.184], ["C", "2a", 0.279, 0.3946, 0.1337], ["C", "2a", 0.3111, 0.2656, 0.3476], ["C", "2a", 0.3282, 0.4731, 0.2485], ["C", "2a", 0.3603, 0.3447, 0.4649], ["C", "2a", 0.368, 0.4494, 0.4151], ["C", "2a", 0.4023, 0.3205, 0.639], ["H", "2a", 0.0652, 0.9049, 0.2854], ["H", "2a", 0.0623, 0.0723, 0.4347], ["H", "2a", 0.1145, 0.7168, 0.3152], ["H", "2a", 0.113, 0.6057, 0.8476], ["H", "2a", 0.1431, 0.0751, 0.7361], ["H", "2a", 0.2162, 0.7486, 0.7336], ["H", "2a", 0.2291, 0.6598, 0.5031], ["H", "2a", 0.2484, 0.4128, 0.0049], ["H", "2a", 0.2358, 0.9682, 0.9879], ["H", "2a", 0.2821, 0.836, 0.9797], ["H", "2a", 0.3069, 0.1853, 0.3864], ["H", "2a", 0.3363, 0.5541, 0.2129], ["H", "2a", 0.3619, 0.6263, 0.897], ["H", "2a", 0.3938, 0.2111, 0.7906], ["H", "2a", 0.4341, 0.494, 0.6338], ["O", "2a", 0.0211, 0.2298, 0.9106], ["O", "2a", 0.1577, 0.0965, 0.1178], ["O", "2a", 0.236, 0.6235, 0.8053], ["O", "2a", 0.3947, 0.176, 0.9713], ["O", "2a", 0.3819, 0.2211, 0.6713], ["O", "2a", 0.4102, 0.5269, 0.5236], ["O", "2a", 0.4527, 0.3877, 0.7467], ["N", "2a", 0.154, 0.7214, 0.4385], ["N", "2a", 0.1929, 0.8197, 0.672], ["N", "2a", 0.2376, 0.9035, 0.9197], ["S", "2a", 0.2028, 0.1914, 0.0357]], "relaxed_in": "r²SCAN+rVV10", "starting_structure": "a measured one from the Crystallography Open Database"}, "ground_state": {"method": "r²SCAN+rVV10", "program": "our DFT code", "energy_above_hull_meV_per_atom": 154, "magnetic_order": "none"}, "notes_on_the_results": {"notes": ["What a shell has below the lowest energy that is counted, as in the 2s bands of N, O and F, is left out, so its count can be short. That limit may run through a band here, so the marks and centres of H 1s, N 2p and S 3p may depend on it.", "The remaining notes are on the crystal's structure and ground state.", "Its volume ends 6% smaller than in the measured structure from which it began. The calculation leaves out thermal and zero-point expansion."]}, "run_times": {"this_property": ["Our DFT code, r²SCAN+rVV10 single point with density of states (76 atoms, 36 k-points, 315-point k-mesh for the density of states): 8.3 min on 16 vCPUs (Intel Xeon)."]}}